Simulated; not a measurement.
{"formula": "SiAsS3", "space_group": "C2/m", "property": "effective masses", "method": {"name": "r²SCAN+rVV10 without spin–orbit coupling or phonons, as the bare bands' conductivity masses, averaged over each edge's carriers at 300 K", "program": "The DFT code and BoltzTraP2 26.3.1", "known_error": "In our tests against HSE06 with spin–orbit coupling, r²SCAN's mean masses were 8% off for the electrons of 12 semiconductors and 13% off for the holes of nine, which were mostly too light."}, "notes": ["A carrier's mass is the harmonic mean over directions.", "The distance to the next band is the least at one k-point, among the states within 0.1 eV of the edge.", "Coordinates of k are in the reciprocal axes of the conventional cell.", "The remaining notes are on the crystal's structure and ground state.", "The gap in r²SCAN+rVV10 is typically 20 to 30% too narrow, by our tests."], "values": {"electron_mass_mₑ": 0.83, "electron_masses_by_direction_mₑ": {"at 3° from a": 0.34, "along b": 2.9, "at 3° from the normal to the ab plane": 3.4}, "electron_density_of_states_mass_mₑ": 1.5, "effective_density_of_conduction_states_at_300_K_per_cm3": 4.7e+19, "conduction_bottom_at": "zone-boundary point k = (0, 0, 0.5)", "distance_to_the_next_conduction_band_eV": 0.03, "hole_mass_mₑ": 1.3, "hole_masses_by_direction_mₑ": {"along b": 0.82, "at 41° from a": 1.4, "at 41° from the normal to the ab plane": 3.0}, "hole_density_of_states_mass_mₑ": 2.7, "effective_density_of_valence_states_at_300_K_per_cm3": 1.1e+20, "valence_top_at": "near k = (0.02, 0.09, −0.49)", "distance_to_the_next_valence_band_eV": 0.21}, "structure": {"cell": {"a": 13.518, "b": 3.459, "c": 9.608, "beta": 96.92}, "sites": [["Si", "4i", 0.0934, 0, 0.3086], ["As", "4i", 0.4088, 0, 0.0438], ["S", "4i", 0.0616, 0, 0.7626], ["S", "4i", 0.1726, 0, 0.1316], ["S", "4i", 0.3669, 0, 0.5594]], "relaxed_in": "r²SCAN+rVV10", "starting_structure": "a calculated one from the Alexandria database"}, "ground_state": {"method": "r²SCAN+rVV10", "program": "dft", "energy_above_hull_meV_per_atom": 97, "magnetic_order": "none"}, "run_times": {"this_property": ["r²SCAN+rVV10 single point with band energies, 5 runs (10 atoms, 60 k-points): from 7 s (bands at 69 k-points) to 17 s (bands at 320 k-points) on 16 vCPUs (AMD EPYC), summing to 57 s.", "r²SCAN+rVV10 single point with band energies (10 atoms, 60 k-points, bands at 1 k-point): 8 s on 4 vCPUs (AMD EPYC).", "BoltzTraP2, band interpolation and Boltzmann transport (10 atoms, 7 bands, 578 irreducible k-points): 7 s on 4 vCPUs (Intel Xeon).", "Together these used 16 vCPU-minutes."]}}